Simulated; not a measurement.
{"material": "Pmmn TaNi₃(010) on Im-3m Mo(110)", "family": "joints between two conductors", "design": {"substrate": "Mo", "film": "TaNi3", "fit": 1}, "method": "One abrupt interface between two stoichiometric slabs in vacuum, at 0 K, with the film strained to the substrate. Indices are on the axes of each space group's standard setting. Each crystal was relaxed beforehand in r²SCAN+rVV10 in VASP. The learned potential PET-MAD ranked its faces and endings, and with D3 chose the arrangement, and but for magnetic metals and some other magnets set the film's thinning and inner displacements and each slab's far face, which DFT holds as they are. r²SCAN+rVV10 in our DFT code (PAW, 480 eV, dipole correction) relaxed up to 6 Å on each side of the interface, and the same atoms of each slab alone, for up to three pairs of endings. The values are those of the pair with the highest work of separation less the cost of its two cuts, which is the potential's less what the bare slabs gain in DFT.", "check_against_measurements": {"summary": "The works were compared with published values for 30 pairs. The 6 pairs of solid elements, whose values rest on estimated surface energies, were 0.27 J/m² off (root mean square), but the 24 of a metal on a carbide, nitride or boride, mostly measured as liquid drops and then raised by 28% (the median by which the solid metals' calculated surface energies exceed their liquids' measured surface tensions), were 1.3 J/m² too high on average, and their differences hardly beat predicting none (1.15 against 1.26 J/m²). The work functions of 41 faces, nearly all of elements, were 0.31 eV off, and 0.11 eV too low on average. Works between other compounds, and the distance, are unchecked. About a fifth of the library was added after this comparison: most of its magnets, ordered alloys and semimetals, every crystal of over 24 atoms, and those with Pr, Nd or a noble gas.", "properties": {"work of separation": {"bar": "missed, with an error in a change of 1.18 J/m², against a bar of 0.45 and 1.44 for predicting no change", "least_change_taken_as_resolved": "1.45 J/m²"}, "contact potential": {"bar": "missed, with an error in a change of 0.41 eV, against a bar of 0.30 and 0.82 for predicting no change", "least_change_taken_as_resolved": "0.45 eV"}}}, "warnings": ["Nothing tests how far the two crystals would react in time, or whether this interface could be grown. Other faces, endings or oxygen contents can give very different values."], "substrate": {"formula": "Mo", "space_group": "Im-3m", "lattice_lengths_A": [3.149, 3.149, 3.149], "face": "(110)", "cells_in_the_ending": 1, "outer_planes_before_relaxing": "Mo, Mo at 2.2 Å", "bare_work_function_eV": 4.69}, "film": {"formula": "TaNi3", "space_group": "Pmmn", "lattice_lengths_A": [4.198, 5.043, 4.493], "face": "(010)", "cells_in_the_ending": 1, "outer_planes_before_relaxing": "Ni₂, TaNi at 1.3 Å, Ni₂ at 2.5 Å", "on_the_relaxed_bare_face": "each element's outermost atom lies at a depth of 0.0 Å for Ni and 1.2 Å for Ta", "note": "The lattice lengths are the unstrained crystal's, and the bare levels the strained film's.", "bare_work_function_eV": 4.78}, "fit": "3 cells of TaNi₃(010) on 8 of Mo(110), with [001] along [1-10], in 56.1 Å² and 108 atoms; the film is strained by +0.0% and −0.9% in the plane and +0.5% along its normal", "values": {"work_of_separation_J_per_m2": 5.12, "shortest_distance_across_A": 2.3, "contact_potential_eV": 0.08}, "standard_errors": {}, "definitions": {"work_of_separation_J_per_m2": "The energy to part the interface into two relaxed slabs, with the film still strained.", "shortest_distance_across_A": "The shortest distance between an atom of the substrate and one of the film.", "contact_potential_eV": "The film's work function less the substrate's, on the bare faces that join."}, "search": ["the learned potential PET-MAD, with D3's dispersion, relaxed 30 placings of 3 pairs of endings, and has a work of separation of 5.29 J/m² for this one", "TaNi₃ ends, before relaxing and in one cell of its face, in Ni₂, TaNi at 1.3 Å, Ni₂ at 2.5 Å"], "other_endings": ["in the same DFT with TaNi₃ ending in Ni, TaNi at 1.3 Å, Ni₂ at 2.5 Å (the cut goes through a plane of Ni₂, and leaves it partly filled, with Ni), which ranks 0.29 J/m² behind: contact potential −0.27 eV and work of separation 5.08 J/m², with a bare work function of 4.43 eV for TaNi₃ and Ni–Mo nearest across (its joined cell's furthest atom, of Ni, moved 1.37 Å; less sure, for a rearranged joined cell)", "in the same DFT with TaNi₃ ending in TaNi, Ni₂ at 1.3 Å, TaNi at 2.5 Å, which ranks 0.49 J/m² behind: contact potential −0.82 eV and work of separation 4.63 J/m², with a bare work function of 3.87 eV for TaNi₃ and Ni–Mo nearest across (its joined cell's furthest atom, of Ni, moved 0.54 Å)"], "bonding": "shortest distance across 2.30 Å (Ni–Mo, the film's atom first); contacts within 1.17 times their covalent radii and 0.7 Å of both atoms' shortest: Ni–Mo 33.9 per nm² at 2.30–3.07 Å, Ta–Mo 3.6 per nm² at 3.05–3.27 Å", "structure": {"cell_A": [[-3.636, 2.571, 0.0], [-7.272, -10.284, 0.0], [0.0, 0.0, 38.4]], "symbols": "Mo Mo Mo Mo Mo Mo Mo Mo Mo Mo Mo Mo Mo Mo Mo Mo Mo Mo Mo Mo Mo Mo Mo Mo Mo Mo Mo Mo Mo Mo Mo Mo Mo Mo Mo Mo Mo Mo Mo Mo Mo Mo Mo Mo Mo Mo Mo Mo Ta Ni Ni Ni Ta Ni Ni Ni Ta Ni Ni Ni Ta Ni Ni Ni Ta Ni Ni Ni Ta Ni Ni Ni Ta Ni Ni Ni Ta Ni Ni Ni Ta Ni Ni Ni Ta Ni Ni Ni Ta Ni Ni Ni Ta Ni Ni Ni Ta Ni Ni Ni Ta Ni Ni Ni Ta Ni Ni Ni", "substrate_atoms": 48, "positions_from_the_learned_potential_A": [[-7.27, -6.42, 7.14], [-8.18, -7.71, 9.26], [-7.27, -6.43, 11.48], [-8.16, -7.73, 13.7], [-7.18, -6.49, 15.94], [-8.04, -7.81, 18.02], [-4.55, -6.42, 7.14], [-9.09, -5.14, 9.26], [-8.18, -3.86, 11.48], [-9.06, -5.17, 13.71], [-8.09, -3.93, 15.96], [-8.9, -5.29, 18.28], [-5.45, -3.85, 7.14], [-6.36, -5.14, 9.26], [-5.45, -3.86, 11.48], [-6.34, -5.16, 13.7], [-5.44, -3.87, 15.89], [-6.17, -5.27, 18.09], [-2.73, -3.85, 7.14], [-7.27, -2.57, 9.26], [-6.36, -1.29, 11.48], [-7.27, -2.58, 13.7], [-2.79, -3.8, 15.92], [-7.23, -2.6, 18.1], [-3.64, -1.28, 7.14], [-4.54, -2.57, 9.26], [-3.64, -1.29, 11.48], [-4.57, -2.56, 13.69], [-3.72, -1.22, 15.89], [-4.68, -2.44, 17.96], [-0.91, -1.28, 7.14], [-5.45, -0.0, 9.26], [-0.91, -1.29, 11.48], [-1.85, -2.55, 13.7], [-1.01, -1.23, 15.93], [-2.07, -2.4, 18.35], [-9.09, -9.0, 7.14], [-2.73, -0.0, 9.26], [-1.82, 1.29, 11.48], [-2.75, 0.02, 13.69], [-1.84, 1.29, 15.9], [-2.95, 0.11, 18.0], [-6.36, -9.0, 7.14], [-3.64, 2.57, 9.26], [-10.0, -6.43, 11.48], [-0.01, 0.0, 13.7], [-9.94, -6.48, 15.94], [-0.04, 0.0, 18.13], [-3.86, 1.31, 31.16], [-7.43, -9.02, 31.26], [-2.0, -0.0, 30.06], [-9.19, -7.77, 30.06], [-7.37, -9.07, 28.8], [-3.73, 1.22, 28.77], [-9.21, -7.76, 27.51], [-1.99, -0.01, 27.49], [-3.83, 1.29, 26.24], [-7.47, -9.0, 26.24], [-1.98, -0.02, 24.99], [-9.22, -7.77, 24.98], [-7.38, -9.06, 23.69], [-3.71, 1.2, 23.7], [-9.23, -7.76, 22.49], [-1.95, -0.05, 22.47], [-3.76, 1.23, 21.14], [-7.5, -8.94, 21.13], [-1.84, -0.02, 20.05], [-9.29, -7.67, 20.05], [-6.29, -2.11, 31.16], [-2.59, -2.16, 31.26], [-4.43, -3.43, 30.06], [-4.35, -0.92, 30.06], [-2.52, -2.21, 28.8], [-6.16, -2.21, 28.77], [-4.36, -0.91, 27.51], [-4.42, -3.44, 27.49], [-6.26, -2.14, 26.24], [-2.62, -2.14, 26.24], [-4.41, -3.44, 24.98], [-4.34, -0.92, 24.97], [-2.48, -2.24, 23.7], [-6.14, -2.22, 23.7], [-4.29, -0.96, 22.47], [-4.39, -3.45, 22.44], [-6.22, -2.14, 21.14], [-2.46, -2.25, 21.11], [-4.46, -3.59, 19.99], [-4.12, -1.06, 20.02], [-8.71, -5.54, 31.16], [-5.01, -5.59, 31.26], [-6.85, -6.86, 30.06], [-6.77, -4.35, 30.06], [-4.94, -5.64, 28.8], [-8.58, -5.64, 28.77], [-6.78, -4.34, 27.51], [-6.84, -6.87, 27.49], [-8.68, -5.57, 26.24], [-5.04, -5.57, 26.24], [-6.85, -6.86, 24.99], [-6.79, -4.32, 24.99], [-4.96, -5.62, 23.69], [-8.61, -5.62, 23.75], [-6.82, -4.3, 22.5], [-6.92, -6.82, 22.48], [-8.8, -5.49, 21.25], [-5.15, -5.53, 21.16], [-6.98, -6.72, 20.01], [-6.98, -4.23, 20.08]], "relaxed_positions_A": [[-7.27, -6.42, 7.14], [-8.18, -7.71, 9.26], [-7.27, -6.43, 11.48], [-8.16, -7.73, 13.71], [-7.2, -6.48, 15.95], [-8.06, -7.8, 18.08], [-4.55, -6.42, 7.14], [-9.09, -5.14, 9.26], [-8.18, -3.86, 11.48], [-9.06, -5.16, 13.72], [-8.12, -3.91, 15.95], [-8.95, -5.26, 18.29], [-5.45, -3.85, 7.14], [-6.36, -5.14, 9.26], [-5.45, -3.86, 11.48], [-6.34, -5.17, 13.71], [-5.45, -3.88, 15.89], [-6.22, -5.25, 18.13], [-2.73, -3.85, 7.14], [-7.27, -2.57, 9.26], [-6.36, -1.29, 11.48], [-7.27, -2.59, 13.7], [-2.78, -3.83, 15.91], [-7.25, -2.61, 18.12], [-3.64, -1.28, 7.14], [-4.54, -2.57, 9.26], [-3.64, -1.29, 11.48], [-4.57, -2.57, 13.7], [-3.7, -1.25, 15.9], [-4.63, -2.47, 18.01], [-0.91, -1.28, 7.14], [-5.45, -0.0, 9.26], [-0.91, -1.29, 11.48], [-1.85, -2.56, 13.71], [-0.97, -1.25, 15.91], [-2.03, -2.44, 18.34], [-9.09, -9.0, 7.14], [-2.73, -0.0, 9.26], [-1.82, 1.29, 11.48], [-2.75, 0.02, 13.7], [-1.83, 1.29, 15.88], [-2.89, 0.05, 18.03], [-6.36, -9.0, 7.14], [-3.64, 2.57, 9.26], [-10.0, -6.43, 11.48], [0.0, 0.0, 13.7], [-9.95, -6.48, 15.93], [-0.04, -0.02, 18.13], [-3.87, 1.34, 31.22], [-7.44, -9.0, 31.33], [-2.01, 0.02, 30.12], [-9.2, -7.75, 30.13], [-7.38, -9.04, 28.86], [-3.74, 1.24, 28.84], [-9.22, -7.74, 27.57], [-2.0, 0.01, 27.56], [-3.84, 1.31, 26.3], [-7.48, -8.97, 26.3], [-2.0, -0.0, 25.03], [-9.23, -7.74, 25.04], [-7.4, -9.04, 23.74], [-3.71, 1.23, 23.76], [-9.25, -7.73, 22.54], [-1.97, -0.02, 22.51], [-3.77, 1.27, 21.18], [-7.52, -8.9, 21.17], [-1.84, 0.03, 20.08], [-9.31, -7.59, 20.09], [-6.3, -2.09, 31.22], [-2.6, -2.14, 31.33], [-4.44, -3.41, 30.12], [-4.36, -0.9, 30.13], [-2.53, -2.19, 28.86], [-6.17, -2.19, 28.84], [-4.37, -0.88, 27.57], [-4.43, -3.42, 27.56], [-6.27, -2.11, 26.3], [-2.63, -2.12, 26.3], [-4.41, -3.41, 25.03], [-4.36, -0.89, 25.03], [-2.49, -2.22, 23.74], [-6.15, -2.2, 23.76], [-4.32, -0.92, 22.52], [-4.4, -3.42, 22.5], [-6.23, -2.13, 21.19], [-2.47, -2.22, 21.15], [-4.46, -3.56, 20.04], [-4.14, -1.03, 20.07], [-8.72, -5.52, 31.22], [-5.02, -5.57, 31.33], [-6.86, -6.84, 30.12], [-6.78, -4.32, 30.13], [-4.95, -5.62, 28.86], [-8.59, -5.61, 28.84], [-6.79, -4.31, 27.57], [-6.85, -6.84, 27.56], [-8.69, -5.54, 26.3], [-5.05, -5.54, 26.3], [-6.86, -6.84, 25.05], [-6.8, -4.3, 25.04], [-4.97, -5.59, 23.74], [-8.62, -5.59, 23.81], [-6.82, -4.28, 22.55], [-6.92, -6.79, 22.56], [-8.81, -5.46, 21.33], [-5.15, -5.5, 21.18], [-6.99, -6.72, 20.06], [-7.0, -4.24, 20.11]], "largest_force_eV_per_A": 0.048}, "run_times": ["structure search with the learned potential PET-MAD and D3 (108 atoms): 201 s on 16 vCPUs (AMD EPYC).", "r²SCAN+rVV10 relaxation of a slab in our DFT code, 7 runs (48 to 108 atoms): 27 to 607 s each on 16 vCPUs (AMD EPYC).", "r²SCAN+rVV10 single point of a slab in our DFT code, 3 runs (108 atoms): 188 to 268 s each on 60 vCPUs (AMD EPYC).", "r²SCAN+rVV10 single point of a slab in our DFT code, 4 runs (48 to 60 atoms): 23 to 137 s each on 16 vCPUs (AMD EPYC)."]}